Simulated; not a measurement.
{"formula": "SrSn2Cl6·5H2O", "space_group": "C2/c", "property": "band gap under pressure", "method": {"name": "r²SCAN+rVV10, from cells of slightly less and more volume with the shape and atoms relaxed, at 0 K", "program": "dft", "known_error": "In our tests of r²SCAN on nine mostly stiff crystals without moments, the gap's dE/d ln V was on average 1.0 eV from the measured one and its dE/dP 7 meV per GPa, though a soft crystal's error per GPa can be many times that."}, "notes": ["Its molecules, chains or layers are only weakly bound to one another, so the modulus, and any slope per GPa, is rough.", "The slopes leave out spin–orbit coupling, which can change them.", "The remaining notes are on the crystal's structure and ground state.", "The gap in r²SCAN+rVV10 is typically 20 to 30% too narrow, by our tests."], "caution": "Some of these results are doubtful; see the notes after them.", "values": {"gap_slope_with_pressure_meV_per_GPa": -68.1, "gap_slope_with_log_volume_eV": 1.39, "least_direct_gap_slope_with_log_volume_eV": 0.94, "hydrostatic_bulk_modulus_GPa": 20.5}, "structure": {"cell": {"a": 14.737, "b": 11.898, "c": 8.95, "beta": 115.77}, "sites": [["Sr", "4e", 0, 0.0076, 0.25], ["Sn", "8f", 0.1331, 0.3954, 0.9806], ["O", "4e", 0, 0.218, 0.25], ["O", "8f", 0.0757, 0.0911, 0.5627], ["O", "8f", 0.1822, 0.0737, 0.3152], ["H", "8f", 0.0573, 0.2673, 0.2741], ["H", "8f", 0.0567, 0.1702, 0.5439], ["H", "8f", 0.1489, 0.0936, 0.6241], ["H", "8f", 0.1861, 0.117, 0.2259], ["H", "8f", 0.2226, 0.1152, 0.4157], ["Cl", "8f", 0.0576, 0.3668, 0.5935], ["Cl", "8f", 0.1416, 0.1739, 0.9634], ["Cl", "8f", 0.1909, 0.3592, 0.3004]], "relaxed_in": "r²SCAN+rVV10", "starting_structure": "a calculated one from the Materials Project"}, "ground_state": {"method": "r²SCAN+rVV10", "program": "dft", "energy_above_hull_meV_per_atom": 2, "band_gap_eV": 4.23, "band_gap_with_spin_orbit_eV": 4.14, "magnetic_order": "none"}, "notes_on_the_results": {"notes": ["With 2% less and more volume (steps of 0.02 in ln V), and the shape and atoms relaxed, the pressure changes by +0.44 and −0.38 GPa, which is a bulk modulus of 20.5 GPa. Each 1% of volume changes a by 0.42%, b by 0.36% and c by 0.33%, and the angles too.", "The r²SCAN+rVV10 gap changes by −29 meV when squeezed and by +27 meV when stretched, so dE/d ln V is 1.39 eV and dE/dP is −68.1 meV per GPa.", "The least direct gap changes by −20 meV when squeezed and by +18 meV when stretched, so its dE/d ln V is 0.94 eV and its dE/dP is −46.0 meV per GPa.", "A slope of under 1 eV in the volume is within the method's error, so even its sign is unsure."]}, "run_times": {"this_property": ["r²SCAN+rVV10 relaxation in a fixed cell, 7 runs (48 atoms, 75 k-points): from 20 s (1 step) to 84 s (8 steps) on 16 vCPUs (AMD EPYC), summing to 6.8 min.", "r²SCAN+rVV10 single point with band energies, 3 runs (48 atoms, 18 k-points, bands at 29 k-points): 16 to 20 s each on 16 vCPUs (AMD EPYC), summing to 54 s.", "Together these used 2.0 vCPU-hours."]}}